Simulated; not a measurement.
{"formula": "Ba2Pd6GaB", "space_group": "R-3m", "property": "optical response and colour of a metal", "method": {"name": "r²SCAN", "program": "dft", "known_error": "In our tests on 21 metals, its reflectance near 633 nm missed the measured one by 4 percentage points in the median, but by 19 to 28 in copper, TiN and AuAl₂, and in an earlier test by 38 in VN."}, "notes": ["The spectrum is that of independent particles, without local fields or spin–orbit coupling. The free electrons' damping isn't calculated, but taken as 0.1 eV. The transitions between bands are smeared by 0.1 eV, and their lifetimes, which would smooth peaks and dips, are left out.", "A reflectance is a flat surface's at normal incidence, and the colour is that of its mirror reflection in daylight. They and ε are means over polarisations. The film is free-standing and has that mean ε, and the sunlight is AM1.5G. The sphere is far smaller than the wavelength, and a value for a range is a mean over photon energy. The dip is the lowest clear local minimum from 390 to 750 nm, and its place is only rough.", "The lowest plasmon is taken as the first energy at which ε₁ rises through zero with an ε₂ under 2, or under 5 if that zero is sharp. The strongest peak of energy loss can lie far higher. Over 8 eV ε₁ often grazes zero, so the plasmon can be many eV wide, and another zero could have counted. Its energy hasn't been tested against measurement."], "values": {"unscreened_plasma_energy_of_free_electrons_eV": 3.19, "least_unscreened_plasma_energy_over_polarisations_eV": 2.85, "polarisation_of_plasmon_and_onset": "across c", "lowest_plasmon_eV": 11.11, "interband_onset_eV": null, "reflectance_percent": {"450 nm": 49, "550 nm": 52, "633 nm": 51, "650 nm": 49}, "permittivity_at_633_nm": {"ε1": 4.1, "ε2": 20}, "dip_in_reflectance": {"wavelength_nm": 740, "reflectance_percent": 43}, "interband_ε2": {"0.5 eV": 36, "0.75 eV": 29, "1 eV": 30, "1.25 eV": 21, "1.5 eV": 14, "2 eV": 20, "3 eV": 10, "5 eV": 5.7}, "colour_CIELAB": {"L*": 77, "a*": 0, "b*": 3, "C*": 3}, "sunlight_absorbed_by_an_opaque_piece_percent": 48, "daylight_through_a_10_nm_film_percent": 27, "width_of_hyperbolic_range_eV": 0.0, "absorption_of_a_small_sphere_in_water_um2_per_um3": {"400 to 700 nm": 19, "700 to 1350 nm": 7.2}, "mean_interband_ε2_from_800_to_2500_nm": 25}, "structure": {"cell": {"a": 6, "c": 18.771}, "sites": [["Ba", "6c", 0, 0, 0.2787], ["Pd", "18h", 0.1555, 0.8445, 0.1093], ["Ga", "3a", 0, 0, 0], ["B", "3b", 0, 0, 0.5]], "relaxed_in": "r²SCAN", "starting_structure": "a calculated one from the Alexandria database"}, "ground_state": {"method": "r²SCAN", "program": "dft", "energy_above_hull_meV_per_atom": 36, "magnetic_order": "none"}, "notes_on_the_results": {"notes": ["The free electrons' plasma energy is 3.19 eV (3.3 across c and 2.8 along c). The plasmon is given for light polarised across c, where the crystal conducts best. That polarisation's ε₁ first rises through zero at 1.25 eV, but with an ε₂ of 20 that is too damped to count as a plasmon. The lowest zero that is sharp, or has little loss, is the plasmon at 11.11 eV.", "Up to 8 eV, the mean ε₂ of the transitions between bands has a local peak of 20 at 2.0 eV. For light polarised across c, the ε₂ of the transitions between bands is already over 1 at 0.3 eV, the lowest energy that is looked at, so no onset is given. A clear window, in which it stays under 1 just above the plasmon, is looked for only where the plasmon lies under 5 eV.", "At 633 nm, by axis, ε is 1.8 + 23i across c and 8.5 + 15i along c. Depending on the polarisation, it reflects 55% across c and 44% along c, a contrast of 11 points.", "Between 0.5 and 5 eV, a small sphere of it in water absorbs with its most prominent peak at 1.53 eV, where its cross-section for each volume is 11 μm² per μm³ and ε is −0.36 + 11i for the polarisation that absorbs most. By 5 eV that cross-section has risen further, to 70. The sphere's plasmon needs ε₁ near −3.5 and a small ε₂.", "From 5.75 eV to 6.77 eV, ε₁ is negative for one polarisation and positive for another, and that is the widest of several such stretches. But to count as hyperbolic it has to be larger in size than ε₂ in both, and no such range is 0.05 eV wide. Within that stretch it comes nearest at 6.53 eV, where ε is 0.53 + 3.8i across c and −0.50 + 3.6i along c."]}, "run_times": {"this_property": ["r²SCAN single point with independent-particle optics (10 atoms, 7×7×7 k-mesh, 170 bands, k·p interpolation between the k-points): 1.8 min on 4 vCPUs (AMD EPYC)."]}}